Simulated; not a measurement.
{"formula": "CaSn3S4", "space_group": "Pm", "property": "refractive index and optical absorption", "method": {"name": "r²SCAN+rVV10 by independent particles, moved to HSE06's gap, without excitons, local fields, phonons or spin–orbit coupling", "program": "dft", "known_error": "In our tests on 54 crystals with direct gaps over 1.2 eV, it missed the refractive index measured below the gap by 3% on average, while Abbe numbers were about a quarter too high, and absorption near the edge was often only half the measured."}, "notes": ["Local fields would lower the index and the absorption most for light polarised perpendicular to its layers. In our tests on four layered semiconductors, that index less the one within the layers was 0.2 to 0.6 too high, so a large birefringence may be half the real one, and a small one many times too small or of the wrong sign.", "Coordinates of k are in the reciprocal axes of the conventional cell."], "caution": "Some of these results are doubtful; see the notes after them.", "structure": {"cell": {"a": 4.204, "b": 4.015, "c": 11.444, "beta": 95.91}, "sites": [["Ca", "1a", 0, 0, 0], ["Sn", "1a", 0.1316, 0, 0.5137], ["Sn", "1b", 0.4754, 0.5, 0.745], ["Sn", "1b", 0.6082, 0.5, 0.2507], ["S", "1a", 0.1772, 0, 0.2558], ["S", "1a", 0.8878, 0, 0.7561], ["S", "1b", 0.4915, 0.5, 0.9761], ["S", "1b", 0.7225, 0.5, 0.4786]], "relaxed_in": "r²SCAN+rVV10", "starting_structure": "a calculated one from the Open Quantum Materials Database"}, "values": {"refractive_index_at_long_wavelengths": 3.62, "electronic_permittivity": 13.1, "refractive_index_at_589_nm": 4.38, "refractive_index_at_589_nm_by_polarisation": {"at 27° from a": 4.2, "at 33° from c": 4.4, "along b": 4.56}, "birefringence_at_long_wavelengths": 0.295, "birefringence_at_589_nm": 0.352, "abbe_number": null, "onset_of_direct_absorption_at_1_per_μm_eV": 0.94, "onset_above_band_gap_eV": 0.18, "onset_of_direct_absorption_at_10_per_μm_eV": 1.64, "direct_absorption_at_589_nm_per_μm": 27, "efficiency_of_an_ideal_solar_cell_0.5_μm_thick_by_direct_absorption_percent": 21.7}, "ground_state": {"method": "r²SCAN+rVV10", "program": "dft", "energy_above_hull_meV_per_atom": 56, "magnetic_order": "none"}, "notes_on_the_results": {"notes": ["Every transition is moved up by 0.20 eV, which makes the least direct gap 0.91 eV, as in HSE06. The band gap in HSE06 is 0.75 eV, and without phonons nothing is absorbed between the two.", "The transition across r²SCAN+rVV10's least direct gap, at a point near k = (0.47, 0, −0.3), is allowed: its Kane energy 2|p|²/m is 1.67 eV, as a mean over polarisations.", "Some polarisation reaches 1 per μm at 0.91 eV, and at 1.13 eV all of them do, a spread of 0.22 eV. The first polarisation lies at 21° from a and the last at 15° from c, 90° apart.", "Up to 8 eV, the mean ε₂, smoothed, has peaks of 15 at 2.7 eV and 14 at 4.2 eV.", "Light of 589 nm lies above the direct gap, so the index there is the real part of a complex one, which we haven't tested and which can change fast with the wavelength. The mean index doesn't rise from 656 nm to 486, where it is 4.28 and 4.10, so it has no Abbe number.", "Sunlight (AM1.5G) offers 57.4 mA/cm² above the band gap of 0.75 eV, of which a film 500 nm thick on a mirror, with no reflection at its front, absorbs 50.0 by direct transitions. With only the radiative loss of a perfect absorber with that gap, a film's efficiency would be 21.7%.", "Spin–orbit coupling, which is left out, narrows the least direct gap by 0.07 eV, and may move the onsets by as much.", "The onsets share the error of HSE06's gap. In our tests on 27 semiconductors to which it gave under 1 eV, HSE06 missed the measured gap by 0.2 eV on average.", "The remaining notes are on the crystal's structure and ground state.", "At its size, the gap in r²SCAN+rVV10 is typically 20 to 40% too narrow, by our tests, and can be under half the real one."]}, "run_times": {"this_property": ["HSE06 single point with band energies (8 atoms, 105 k-points, bands at 8 k-points): 30 s on 16 vCPUs (AMD EPYC).", "r²SCAN+rVV10 single point with independent-particle optics, 2 runs (8 atoms, 168 k-points): 55 s (1 k-point for the optics, 18 empty bands) and 23 min (41 empty bands) on 4 vCPUs (AMD EPYC).", "Together these used 1.7 vCPU-hours."]}}